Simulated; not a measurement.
{"formula": "Ca3SiO", "space_group": "Pnma", "property": "point defect", "of": {"defect": "F on O's site"}, "method": {"name": "HSE06 supercell at one k-point, with the atoms held where r²SCAN left them after a search in PBEsol, and corrected for its size", "program": "VASP 6.6.1, with our DFT code for the band gap and the permittivities, and pydefect 0.10.1 for the correction", "known_error": "Twenty donors' levels were 0.13 eV from measured ones on average, but the eight deeper than 0.1 eV were 0.3 off and the worst 1.2."}, "notes": ["Charges from +1 to −1 were calculated, in a supercell of 80 atoms whose images lie 13.3 Å apart. There, at one mean-value k-point, away from Γ, VASP relaxed nine defect structures with PBEsol, and then, with r²SCAN, the best at each charge that the defect held. A relaxation stops, often at its first step in the second functional, once it is predicted to gain under 4 meV more in the first or 8 meV in the second, and that gain is counted. One that runs out of steps may have up to 50 meV left. The size correction (after Kumagai and Oba) uses a static permittivity of 28 to 32 by axis, from our DFT code's perturbation theory with r²SCAN. That functional gives this crystal a direct gap of only 0.33 eV, so the permittivity is a rough one, from a coarse k-mesh that avoids the points of high symmetry.", "Only the nearest neighbours are listed, so longer bonds may be left out.", "A shallow level's depth isn't the hybrid's own, since the model takes its mass and permittivity from the study in r²SCAN."], "caution": "Some of these results are doubtful; see the notes after them.", "values": {"host_band_gap_eV": 0.61, "stable_charges": [1, 0], "further_charges_may_be_stable": true, "transition_levels": [{"charges": "+1/0", "above_valence_band_eV": 0.61, "below_conduction_band_eV": 0.0, "kind": "shallow donor"}]}, "structure": {"cell": {"a": 6.638, "b": 9.396, "c": 6.656}, "sites": [["Ca", "4c", -0.0016, 0.25, 0.035], ["Ca", "8d", 0.2366, 0.5177, 0.2634], ["Si", "4c", 0.0055, 0.25, 0.5009], ["O", "4a", 0, 0, 0]], "relaxed_in": "r²SCAN", "starting_structure": "a measured one from the Crystallography Open Database"}, "ground_state": {"method": "r²SCAN", "program": "our DFT code", "energy_above_hull_meV_per_atom": 0, "magnetic_order": "none"}, "notes_on_the_results": {"notes": ["VASP then ran HSE06 on two of the defect's structures and on the perfect cell, with the atoms held. Those are the states that were stable in r²SCAN or might become so, and the hybrid hasn't tested any other charge. The valence-band top is the perfect cell's highest level, moved by r²SCAN's step from its k-point to the true top, and the gap of 0.6 eV is HSE06's by our DFT code.", "As the Fermi level rises through the gap, the defect's charge goes from +1 to 0. (+1/0) is shallow: no deeper state of its electron was found, and a hydrogen-like model with a calculated band mass of 0.18 free-electron masses binds it by under 0.01 eV. No negative state was found to be stable in the gap.", "Counting from the valence-band top, the study from r²SCAN's energies, in the same gap, has (+1/0) shallow, under 0.01 eV from the conduction-band bottom by a hydrogen-like model.", "At a charge of +1, it has 6 Ca at 2.44 Å, where O had 6 Ca at 2.36 Å.", "In HSE06 some of the charge is in a band at a charge of 0, so that state is left out.", "At a charge of −1 the extra electrons spread widely from each of the search's usual starting structures that settled in PBEsol, whose conduction band lies too low. So three distorted starting structures were relaxed again at a k-point where that band lies 0.40 eV higher. None gave a settled structure with those electrons localised in the gap. A DX centre isn't ruled out.", "These further numbers aren't settled. A state at a charge of 0 isn't counted, since some of the charge is in a band. If it is counted, then by HSE06's own states, at +1 and 0, (+1/0) lies 0.25 eV inside the conduction band. The energy of so spread an electron depends on the cell. At its one k-point, the perfect crystal's lowest empty level lies 0.40 eV above the conduction-band bottom, and the electron gains up to 0.08 eV by exchange with itself.", "The remaining notes are on the crystal's structure and ground state.", "In r²SCAN, a gap as narrow as this crystal's is often half the real one, or less."]}, "run_times": {"this_property": ["Our DFT code, r²SCAN single point (20 atoms, 24 k-points): 11 s on 4 vCPUs (AMD EPYC).", "Our DFT code, HSE06 single point (20 atoms, 32 k-points): 1.8 min on 16 vCPUs (AMD EPYC).", "Our DFT code, r²SCAN single point with band energies (20 atoms, 54 k-points, bands at 4 k-points): 20 s on 4 vCPUs (AMD EPYC).", "Our DFT code, r²SCAN DFPT permittivity and Born charges with their ground state (20 atoms, 24 k-points): 2.4 min on 16 vCPUs (AMD EPYC).", "Our DFT code, r²SCAN DFPT Γ-point phonons with their ground state (20 atoms, 24 k-points): 23 min on 16 vCPUs (AMD EPYC).", "pydefect, finite-size charge corrections, 9 runs: 2 to 3 s each on 4 vCPUs, summing to 19 s.", "Its runs, timed or not, include those on the perfect crystal, and the semilocal search for the defect's structures."]}}